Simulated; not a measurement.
{"formula": "C12H6N2O4Pb", "space_group": "Pmn2_1", "property": "Pockels effect", "method": {"name": "r²SCAN perturbation theory for χ⁽²⁾, the Raman tensors and the Born charges, and r²SCAN+rVV10 finite displacements for the vibrations at Γ, in a clamped cell at 0 K and at low optical frequency", "program": "The DFT code, with our own scripts for combining those by Veithen, Gonze and Ghosez's formula", "known_error": "In our tests on ten bulk crystals with gaps over 1.5 eV in r²SCAN, a main entry was typically 16% from the measured one and 0.6 to 1.3 times it, but three or four times off against films of AlN and GaN, and other entries were rougher."}, "notes": ["r is in Voigt's notation, with x, y and z along a, b and c. Symmetry gives the entries that aren't listed, and all change sign in the inverted crystal.", "Each largest value is over all polarisations of the light and directions of the field. The field's sense, which isn't given, is the one that makes r positive, and its parts' signs follow that.", "A field E changes the refractive index n by −n³rE/2.", "The groups that contain hydrogen are held in one orientation here. In a real crystal such groups often turn or are disordered, which can average their share of the effect away.", "Where a cation has a lone pair, as Pb, Bi and Sn can, r²SCAN can greatly overstate the polar distortion, as it did in PbTiO₃ and Sn₂P₂S₆.", "The values leave out spin–orbit coupling.", "The remaining notes are on the crystal's structure and ground state.", "The gap in r²SCAN+rVV10 is typically 20 to 30% too narrow, by our tests."], "caution": "The crystal's structure or ground state is in some doubt; see the notes after the results.", "values": {"largest_r_pm_per_V": 7.93, "largest_n3r_pm_per_V": 48.0, "largest_n3r_over_the_permittivity_along_the_field_pm_per_V": 7.37, "of_the_largest_r": {"light_polarised": "along c", "field": "along c", "electrons_part_pm_per_V": 1.42, "ions_part_pm_per_V": 6.5, "clamped_permittivity_along_the_field": 6.51, "vibrations_that_give_most": [{"frequency_cm-1": 83, "part_pm_per_V": 2.41, "kinetic_energy": "48% on Pb, 28% on C and 20% on O"}, {"frequency_cm-1": 76, "part_pm_per_V": 1.5, "kinetic_energy": "76% on C"}, {"frequency_cm-1": 118, "part_pm_per_V": 1.48, "kinetic_energy": "40% on C, 23% on N and 19% on O"}]}, "r_pm_per_V": {"r33": -7.93, "r23": 5.09, "r42": 2.46, "r13": 1.81, "r51": 1.52}, "electrons_parts_pm_per_V": {"r33": -1.42, "r23": 0.81, "r42": 0.66, "r13": 0.36, "r51": 0.55}, "ions_parts_pm_per_V": {"r33": -6.5, "r23": 4.28, "r42": 1.8, "r13": 1.45, "r51": 0.97}, "refractive_indices_for_light_polarised": {"along a": 2.256, "along b": 1.647, "along c": 1.823}}, "structure": {"cell": {"a": 14.695, "b": 3.862, "c": 9.051}, "sites": [["Pb", "2a", 0, 0.3403, -0.0239], ["C", "4b", 0.0501, 0.1659, 0.3469], ["C", "4b", 0.0999, 1.03, 0.4644], ["C", "4b", 0.164, 0.6849, 0.8513], ["C", "4b", 0.181, 0.3622, 0.2344], ["C", "4b", 0.1933, 0.0681, 0.4646], ["C", "4b", 0.2358, 0.2419, 0.3492], ["O", "4b", 0.1196, 0.805, 0.9626], ["O", "4b", 0.1298, 0.501, 0.7532], ["N", "4b", 0.0912, 0.3227, 0.2318], ["H", "4b", 0.0676, 0.9009, 0.5565], ["H", "4b", 0.2108, 0.5017, 0.1426], ["H", "4b", 0.2332, -0.0284, 0.5559]], "relaxed_in": "r²SCAN+rVV10", "starting_structure": "a measured one from the Crystallography Open Database"}, "ground_state": {"method": "r²SCAN+rVV10", "program": "dft", "energy_above_hull_meV_per_atom": 209, "magnetic_order": "none"}, "notes_on_the_results": {"notes": ["The electrons' response keeps r²SCAN's own gap, which is about 2.3 eV on its k-mesh, though a mesh can miss the band edges. The cell is clamped, as above its acoustic resonances, so the part that a piezoelectric strain adds is left out.", "An assumed error of 0.06 eV/Å² in the force constants could change the largest r by about 1.30 pm/V.", "The product n³r is largest for about the same light and field as r.", "The ratio of n³r to the clamped permittivity along the field is largest for about the same light and field as r.", "The remaining notes are on the crystal's structure and ground state.", "The crystal's relaxation moved far from the starting structure.", "Its volume ends 12% smaller and its cell's c ends 11% shorter than in the measured structure from which it began, which is beyond the usual error."]}, "run_times": {"this_property": ["r²SCAN DFPT Raman tensors and χ⁽²⁾ with their ground state (50 atoms, 36 k-points, 96-point k-mesh for the density and further k-points of its own for the field's response): 6.0 min on 16 vCPUs (Intel Xeon).", "r²SCAN+rVV10 finite-difference Γ-point phonons with their ground state (50 atoms, 36 k-points): 19 min on 16 vCPUs (Intel Xeon).", "r²SCAN DFPT permittivity and Born charges with their ground state (50 atoms, 36 k-points, further k-points of its own for the field's response): 92 s on 16 vCPUs (Intel Xeon).", "Together these used 7.0 vCPU-hours."]}}